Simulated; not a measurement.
{"formula": "Ga4Al", "space_group": "P4/mmm", "property": "optical response and colour of a metal", "method": {"name": "r²SCAN", "program": "dft", "known_error": "In our tests on 21 metals, its reflectance near 633 nm missed the measured one by 4 percentage points in the median, but by 19 to 28 in copper, TiN and AuAl₂, and in an earlier test by 38 in VN."}, "notes": ["The spectrum is that of independent particles, without local fields or spin–orbit coupling. The free electrons' damping isn't calculated, but taken as 0.1 eV. The transitions between bands are smeared by 0.1 eV, and their lifetimes, which would smooth peaks and dips, are left out.", "A reflectance is a flat surface's at normal incidence, and the colour is that of its mirror reflection in daylight. They and ε are means over polarisations. The film is free-standing and has that mean ε, and the sunlight is AM1.5G. The sphere is far smaller than the wavelength, and a value for a range is a mean over photon energy.", "The lowest plasmon is taken as the first energy at which ε₁ rises through zero with an ε₂ under 2, or under 5 if that zero is sharp. The strongest peak of energy loss can lie far higher. Over 8 eV ε₁ often grazes zero, so the plasmon can be many eV wide, and another zero could have counted. Its energy hasn't been tested against measurement."], "values": {"unscreened_plasma_energy_of_free_electrons_eV": 8.79, "least_unscreened_plasma_energy_over_polarisations_eV": 8.29, "polarisation_of_plasmon_and_onset": "along c", "lowest_plasmon_eV": 13.78, "interband_onset_eV": null, "reflectance_percent": {"450 nm": 76, "550 nm": 86, "633 nm": 87, "650 nm": 87}, "permittivity_at_633_nm": {"ε1": -38, "ε2": 20}, "interband_ε2": {"0.5 eV": 98, "0.75 eV": 89, "1 eV": 68, "1.25 eV": 50, "1.5 eV": 43, "2 eV": 17, "3 eV": 11, "5 eV": 2.9}, "plasmonic_quality_−ε1/ε2_at_633_nm": 2.0, "colour_CIELAB": {"L*": 94, "a*": -2, "b*": 6, "C*": 6}, "sunlight_absorbed_by_an_opaque_piece_percent": 15, "daylight_through_a_10_nm_film_percent": 15, "width_of_hyperbolic_range_eV": 0.0, "absorption_of_a_small_sphere_in_water_um2_per_um3": {"400 to 700 nm": 7.2, "700 to 1350 nm": 1.4}, "mean_interband_ε2_from_800_to_2500_nm": 68}, "structure": {"cell": {"a": 5.93, "c": 2.719}, "sites": [["Ga", "4j", 0.2805, 0.2805, 0], ["Al", "1b", 0, 0, 0.5]], "relaxed_in": "r²SCAN", "starting_structure": "a calculated one from the Alexandria database"}, "ground_state": {"method": "r²SCAN", "program": "dft", "energy_above_hull_meV_per_atom": 94, "magnetic_order": "none"}, "notes_on_the_results": {"notes": ["The free electrons' plasma energy is 8.79 eV (8.3 across c and 9.7 along c). The plasmon is given for light polarised along c, where the crystal conducts best. With the transitions between bands, the lowest plasmon lies at 13.78 eV, where that polarisation's ε₁ rises through zero and ε₂, with the free electrons' part, is 0.10.", "For light polarised along c, the ε₂ of the transitions between bands is already over 1 at 0.3 eV, the lowest energy that is looked at, so no onset is given. A clear window, in which it stays under 1 just above the plasmon, is looked for only where the plasmon lies under 5 eV.", "At 633 nm, depending on the polarisation, it reflects 84% across c and 92% along c, a contrast of 8 points.", "The absorption of a small sphere of it in water has no strong, clear peak between 0.5 and 5 eV, but rises to 60 μm² per μm³ by 5 eV. The sphere's plasmon needs ε₁ near −3.5 and a small ε₂.", "The remaining notes are on the crystal's structure and ground state.", "The crystal's relaxation began in space group P4/mcc with 10 atoms in the primitive cell, and ended within 0.03 Å of the higher symmetry of space group P4/mmm."]}, "run_times": {"this_property": ["r²SCAN single point with independent-particle optics (5 atoms, 648 k-points, 324-point k-mesh for the optics, 59 bands, k·p interpolation between the k-points): 54 s on 4 vCPUs (AMD EPYC)."]}}